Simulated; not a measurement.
{"formula": "Mg3Au2Ge", "space_group": "P4/mmm", "property": "plasma frequency and Fermi velocity", "method": {"name": "r²SCAN", "program": "The DFT code and BoltzTraP2 26.3.1", "known_error": "In our tests on 28 metals, its plasma frequencies missed the measured ones by 13% in the median and were mostly too high, most of all in the magnets Fe and FeSn, at 1.7 and 2.6 times the measured."}, "notes": ["BoltzTraP2 interpolated the bands from 462 irreducible k-points. The sums over the Fermi surface are at 300 K, without spin–orbit coupling. The plasma frequency is Drude's, unscreened. All electrons are taken to have one mean free path λ, which isn't calculated. Correlations that make electrons heavier are left out."], "values": {"plasma_frequency_eV": 8.56, "rms_fermi_velocity_1e5_m_per_s": 13.4, "resistivity_times_mean_free_path_1e-16_ohm_m2": 9.4, "lowest_plasma_frequency_eV": 8.06, "highest_plasma_frequency_eV": 8.81, "resistivity_times_mean_free_path_along_best_axis_1e-16_ohm_m2": 8.95, "resistivity_times_mean_free_path_along_worst_axis_1e-16_ohm_m2": 10.4}, "structure": {"cell": {"a": 3.295, "c": 9.924}, "sites": [["Mg", "1a", 0, 0, 0], ["Mg", "2g", 0, 0, 0.3251], ["Au", "2h", 0.5, 0.5, 0.1632], ["Ge", "1d", 0.5, 0.5, 0.5]], "relaxed_in": "r²SCAN", "starting_structure": "a calculated one from the Alexandria database"}, "ground_state": {"method": "r²SCAN", "program": "dft", "energy_above_hull_meV_per_atom": 78, "magnetic_order": "none"}, "notes_on_the_results": {"notes": ["The plasma frequency is 8.81 eV in the ab plane and 8.06 along c, with a root mean square of 8.56. On their own k-mesh, these sums have 0.28 states per eV and atom at the Fermi level.", "The resistivity times λ is 8.95 × 10⁻¹⁶ Ω m² in the ab plane and 10.4 along c, with a harmonic mean of 9.40."]}, "run_times": {"this_property": ["r²SCAN single point with band energies, 4 runs (6 atoms, 392 k-points): from 12 s (bands at 84 k-points) to 29 s (bands at 320 k-points) on 4 vCPUs (AMD EPYC), summing to 88 s.", "r²SCAN single point with band energies (6 atoms, 392 k-points, bands at 462 k-points): 9 s on 16 vCPUs (AMD EPYC).", "BoltzTraP2, band interpolation and Boltzmann transport, 3 runs (6 atoms): from 11 s (4 bands, 84 irreducible k-points) to 12 s (6 bands, 462 irreducible k-points) on 4 vCPUs (AMD EPYC), summing to 35 s.", "Together these used 11 vCPU-minutes."]}}